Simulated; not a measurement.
{"formula": "BaHf2O5", "space_group": "C2/m", "property": "point defect", "of": {"defect": "La on Ba's site", "site": ["Ba", "4i", 0.1484, 0, 0.4995]}, "method": {"name": "HSE06 supercell at one k-point, with the atoms held where r²SCAN left them after a search in PBEsol, and corrected for its size", "program": "VASP 6.6.1, with our DFT code for the band gap and the permittivities, and pydefect 0.10.1 for the correction"}, "notes": ["Charges from +1 to −1 were calculated, in a supercell of 72 atoms whose images lie 9.8 Å apart. There, at one mean-value k-point, away from Γ, VASP relaxed eleven defect structures with PBEsol, and then, with r²SCAN, the best at each charge that the defect held. A relaxation stops, often at its first step in the second functional, once it is predicted to gain under 4 meV more in the first or 8 meV in the second, and that gain is counted. One that runs out of steps may have up to 50 meV left. The size correction (after Kumagai and Oba) uses a static permittivity of 19 to 35 by axis. Of two sites it is on the one that is lowest at a charge of +1, by 0.57 eV in PBEsol. Its other charges were started only there, and on another site its levels may differ.", "Where La has a partly filled d or f shell, its levels are less sure, since its structures and spins come from semilocal functionals, and a hybrid too can misplace such a shell.", "Only the nearest neighbours are listed, so longer bonds may be left out.", "The remaining notes are on the crystal's structure and ground state.", "The gap in r²SCAN is typically 20 to 30% too narrow, by our tests."], "caution": "Some of these results are doubtful; see the notes after them.", "structure": {"cell": {"a": 18.239, "b": 4.098, "c": 9.808, "beta": 102.3}, "sites": [["Ba", "2a", 0, 0, 0], ["Ba", "4i", 0.1484, 0, 0.4995], ["Hf", "4i", 0.2919, 0, 0.1292], ["Hf", "4i", 0.3421, 0, 0.8177], ["Hf", "4i", 0.462, 0, 0.2918], ["O", "2d", 0, 0.5, 0.5], ["O", "4i", 0.0379, 0, 0.7226], ["O", "4i", 0.1765, 0, 0.1612], ["O", "4i", 0.2371, 0, 0.8993], ["O", "4i", 0.297, 0, 0.6213], ["O", "4i", 0.3501, 0, 0.3193], ["O", "4i", 0.3872, 0, 0.0605], ["O", "4i", 0.4489, 0, 0.8077]], "relaxed_in": "r²SCAN", "starting_structure": "a guess, made by putting other elements into another crystal's structure, and relaxing or resizing it with learned potentials"}, "values": {"host_band_gap_eV": 5.11, "stable_charges": null, "transition_levels": [{"charges": "+1/0", "above_valence_band_eV": null, "below_conduction_band_eV": null}]}, "ground_state": {"method": "r²SCAN", "program": "our DFT code", "energy_above_hull_meV_per_atom": 93, "magnetic_order": "none"}, "notes_on_the_results": {"notes": ["VASP then ran HSE06 on two of the defect's structures and on the perfect cell, with the atoms held. Those are the states that were stable in r²SCAN or might become so, with any other spin that lay lowest in PBEsol but that neither of the two could hold, and the hybrid hasn't tested any other charge. The valence-band top is the perfect cell's highest level, moved by r²SCAN's step from its k-point to the true top, and the gap of 5.1 eV is HSE06's by our DFT code. These values leave out spin–orbit coupling, which hardly changes the ground state's gap.", "The study in r²SCAN has these doubts. At a charge of 0 the electron settles on La, whose empty 4f levels r²SCAN puts too low, so that charge's energy and levels aren't settled. The hybrid ran only on its structures, so a level beside a charge of 0 isn't settled here either.", "As the Fermi level rises through the gap, the defect's charge seems to go from +1 to 0. (+1/0) isn't settled: at a charge of 0, the study in r²SCAN, with self-interaction taken out, traps its electron, and the hybrid binds it less than that study does, and by under 0.6 eV if at all, on a structure from that study. It isn't known whether the defect can turn negative.", "Counting from the valence-band top, the study from r²SCAN's energies, in the same gap, has (+1/0) at 4.47 eV. That study's energy at a charge of 0 isn't plain r²SCAN's, whose self-interaction tends to spread a carrier. The trapped electron's energy is taken from its orbital, as calculated in the same structure without that carrier. Not all of that study's levels are settled.", "At a charge of +1, it has 5 O at 2.25 to 2.58 Å, where Ba had 5 O at 2.66 to 2.72 Å, and lies 0.5 Å off the site.", "With self-interaction taken out, the study in r²SCAN traps an electron 0.64 eV from the conduction-band bottom, at a charge of 0. Methods can differ by half an eV or more on such a carrier, even on one structure.", "These further numbers aren't settled. A state at a charge of 0 isn't counted, since a carrier is bound less than in r²SCAN with its self-interaction taken out. If it is counted, then by HSE06's own states, at +1 and 0, (+1/0) lies 0.73 eV inside the conduction band.", "No starting structure put a second electron into the first one's distortion, so a state with two may lie lower than any here, which would deepen its level or add one.", "HSE06 often makes so wide a gap too narrow, by a few tenths of an eV or, in the widest, by over 2 eV, so levels may lie further from one edge or both than is given, and one just inside the true gap may be missed."], "on_the_method": {"known_error": "Twenty donors' levels were 0.13 eV from measured ones on average, but the eight deeper than 0.1 eV were 0.3 off and the worst 1.2."}}, "run_times": {"this_property": ["Our DFT code, r²SCAN single point (24 atoms, 24 k-points): 13 s on 4 vCPUs (AMD EPYC).", "Our DFT code, HSE06 single point with band energies (24 atoms, 25 k-points, bands at 2 k-points): 3.7 min on 16 vCPUs (Intel Xeon).", "Our DFT code, r²SCAN single point with band energies (24 atoms, 60 k-points, bands at 4 k-points): 11 s on 16 vCPUs (AMD EPYC).", "Our DFT code, r²SCAN DFPT Γ-point phonons, permittivity and Born charges with their ground state (24 atoms, 24 k-points, further k-points of its own for the field's response): 95 s on 16 vCPUs (AMD EPYC).", "pydefect, finite-size charge corrections, 20 runs: 2 to 4 s each on 4 vCPUs (AMD EPYC), summing to 54 s.", "Its runs, timed or not, include those on the perfect crystal, and the semilocal search for the defect's structures."]}}